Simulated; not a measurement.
{"formula": "RbPSe6", "space_group": "Pca2_1", "property": "relaxed structure and ground state", "method": {"name": "r²SCAN+D4", "program": "dft", "in_general": "The crystal is relaxed with density functional theory in a plane-wave PAW code, using r²SCAN+D4, with spin. That is r²SCAN, a meta-GGA functional, with the D4 correction for dispersion forces. DFT starts from a learned potential's guess (PET-MAD or PET-OMat) where that lies near the starting structure, and from the starting structure too where the guess goes far. A few collinear magnetic orders are tried wherever a moment survives, and the relaxation keeps the starting symmetry unless such an order lowers it. All this is at 0 K, for perfectly ordered crystals, without zero-point energy, spin–orbit coupling or a Hubbard U. D4 adds an attraction between pairs of atoms, whose strength goes by their elements, their numbers of neighbours and their estimated charges, and a term for triples. For many elements the pairs' strength can change abruptly with the number of neighbours, which put steps of up to 40 meV per atom in the energies of their measured crystals as we scaled the cells. Such steps turned up with Be, Na, Mg, K, Ca, Cr, Mn, Fe, Co, Ni, Rb, Sr, Tc, Ru, Pd, In, Sn, Cs, Ba, Eu, Re, Os, Tl and Pb, though seldom with some of them. Smaller ones, of up to about 7 meV per atom, also turned up with some of the other elements, most often Mo and W."}, "notes": ["The dispersion term of r²SCAN+D4 can change abruptly with an atom's number of neighbours. As we scaled measured crystals' cells, this put steps of up to 11 meV per atom in the energies of some with Rb. We didn't check this crystal or its elements' references for such a step. One could make its cell and energy wrong."], "structure": {"cell": {"a": 11.934, "b": 6.931, "c": 11.555}, "sites": [["Rb", "4a", 0.1327, 0.1969, 0], ["P", "4a", 0.1677, 0.7767, 0.3078], ["Se", "4a", 0.0856, 0.681, 0.1354], ["Se", "4a", 0.101, 0.2536, 0.6864], ["Se", "4a", 0.127, 0.0756, 0.3373], ["Se", "4a", 0.129, 0.9351, 0.6085], ["Se", "4a", 0.1376, 0.57, 0.4439], ["Se", "4a", 0.1467, 0.7373, 0.7748]], "relaxed_in": "r²SCAN+D4", "starting_structure": "a measured one from the Crystallography Open Database", "before_relaxation": {"space_group": "Pca2_1", "cell": {"a": 11.776, "b": 6.858, "c": 11.46}, "sites": [["Rb", "4a", 0.1322, 0.19, 0], ["P", "4a", 0.166, 0.7753, 0.3067], ["Se", "4a", 0.0851, 0.679, 0.1334], ["Se", "4a", 0.103, 0.256, 0.6888], ["Se", "4a", 0.126, 0.0779, 0.3351], ["Se", "4a", 0.1291, 0.9362, 0.6114], ["Se", "4a", 0.1344, 0.5654, 0.4426], ["Se", "4a", 0.1461, 0.7378, 0.7781]]}}, "values": {"volume_Å3_per_atom": 29.87, "density_g_per_cm3": 4.1, "formation_energy_eV_per_atom": -0.414, "band_gap_eV": 2.16, "least_direct_gap_eV": 2.18, "magnetic_order": "none"}, "measured": ["Measured at an unlisted temperature: a = 11.776 Å, b = 6.858 Å and c = 11.460 Å (Chung et al., Inorganic Chemistry, 2004; COD 4310931). The relaxed volume is 3.3% larger. In the measured cell, the relaxed fractional coordinates put every atom within 0.06 Å of its measured place."], "notes_on_the_results": {"notes": ["Relaxed RbPSe₆: space group Pca2_1, 32 atoms in the primitive cell, 29.87 Å³ per atom, 4.10 g/cm³", "Neighbours: Rb has 12 Se at 3.49 to 4.12 Å [2 more Se at 4.56 to 4.63 Å]. P has 4 Se (2 at 2.16, 1 at 2.26 and 1 at 2.32 Å). Se1 has 1 P at 2.32 Å, 1 Se at 2.35 Å (P–Se–Se 97°) and 2 Rb at 3.74 and 3.94 Å. Se2 and Se4 have 2 Se at 2.35 to 2.41 Å (102 to 104° apart) and 2 Rb at 3.49 to 3.86 Å. Se3 has 1 P at 2.16 Å and 3 Rb (1 at 3.53, 1 at 3.99 and 1 at 4.09 Å). Se5 has 1 P at 2.16 Å and 2 Rb at 3.67 and 3.82 Å. Se6 has 1 P at 2.26 Å, 1 Se at 2.37 Å (P–Se–Se 99°) and 1 Rb at 4.12 Å. The shortest Rb–P distance is 4.22 Å.", "Formation energy: −0.414 eV per atom, from bcc Rb (space group Im-3m), black P (space group Cmce; measured enthalpies usually start from red P or else from white P, which lies higher) and trigonal Se (space group P3_121).", "Magnetism: no moments survive from a start with parallel spins.", "Band gap (r²SCAN+D4): 2.16 eV, indirect, from a point near k = (0.5, 0.08, 0.26) to the zone-boundary point k = (0.5, 0, 0). At their nearest, the two edges' k-points lie 0.16 Å⁻¹ apart. The least direct gap is 2.18 eV, at a point near k = (0.39, 0.09, 0). Here k is in the reciprocal axes of the conventional cell."]}, "run_times": {"this_calculation": ["The learned potential PET-MAD, first guess at the structure, which DFT may not use (32 atoms): 13 s on 4 vCPUs (AMD EPYC).", "r²SCAN+D4 single point, 2 runs (32 atoms): 27 s (54 k-points) and 29 s (12 k-points, spin-polarised) on 16 vCPUs (AMD EPYC).", "r²SCAN+D4 relaxation (32 atoms, 12 k-points, 12 steps): 50 s on 16 vCPUs (AMD EPYC).", "r²SCAN+D4 single point with band energies, 6 runs (32 atoms, 12 k-points): from 26 s (bands at 20 k-points) to 60 s (bands at 47 k-points) on 16 vCPUs, summing to 3.9 min.", "Together these used 91 vCPU-minutes."]}}